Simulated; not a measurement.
{"title": "On amorphous HfOF₂, one Hf atom takes 2 CO", "sort": "ligand addition", "process": "A model of a step in thermal atomic layer etching. Materials and reagents are varied systematically, so this pair needn't be a known or workable etch.", "surface": "amorphous HfOF₂. The reacting atom is one of the top Hf atoms, chosen for its bonds to F. As prepared it has 6 F as neighbours, of which 1 F is terminal. But the starting surface here is a rebuilt form that a search found, 0.24 eV below the prepared one in r²SCAN+rVV10, in which the Hf atom has moved 2.1 Å and has 6 F and 1 O as neighbours.", "notation": "Each energy is that of its equation's right side less the left, so it's negative where energy is released. What isn't in square brackets is a gas.", "series": [{"series": "On fluorides and fluorinated surfaces, a metal atom takes 2 CO", "what_changes": "the surface", "here": "amorphous HfOF₂"}, {"series": "On amorphous HfOF₂, one Hf atom takes 2 of a neutral base", "what_changes": "the ligand", "here": "CO"}, {"series": "On amorphous HfOF₂, one Hf atom takes one CO after another", "what_changes": "their number", "here": 2}], "method": {"slab": "The slab is the lowest of 16 melts that were quenched within about 25 ps by the learned potential PET-MAD with D3(BJ). Both its sides were relaxed in r²SCAN+rVV10 before its lowest atoms were held. For this record DFT relaxed all but the 36 held atoms of the slab's 104 (Hf₂₆O₂₆F₅₂), in a periodic cell of 11.80 by 11.80 Å at 90° (1.39 nm²) that is 32.5 Å high.", "dft": "Plane-wave PAW DFT in our DFT code, with a cutoff of 570 eV (around which the plane waves fade out), the Γ point alone, Gaussian smearing of 0.02 eV and a dipole correction. Each gas is one molecule in a box, at the same cutoff. Structures were converged on r²SCAN+rVV10's own forces, to 0.03 eV/Å unless a doubt says otherwise, by our optimiser, in which a learned potential only chooses the next point. Each energy is then a single point with a search for lower electronic states, magnetic ones included. The values in HSE06-D3(BJ), rev-vdW-DF2, RPBE and ωB97M-V are such single points on r²SCAN+rVV10's structures, and not those methods' own minima or saddles. RPBE has no dispersion term, so can put a state that dispersion binds, as it does a large adsorbed molecule, far too high.", "search": "Each changed surface was searched with the potential PET-MAD-S 1.6, learned from r²SCAN without spin, with D3(BJ) added, in 240 to 624 relaxations from random starts, short hot dynamics, ligands placed anew and hops of anions. Only forms in which every ligand is whole and bonded to the reacting atom, and no other metal atom has moved by over 1.6 Å, were counted. Those counts include a deeper search, from new starts and with more moves of anions, for the surface with 2 CO on its Hf atom and the surface without its Hf atom and 4 F. The vacancy was also searched without the limit on moves, which gained 0.1 eV at most. More starts were then made from these states' forms and their relatives' (with other ligands, or more or fewer, on this slab or a like one), and most were first relaxed and ranked with a second learned potential. Such a start led DFT to the given form of [the starting surface]. This record's counts and times leave out that ranking, and the starts that weren't kept. Molecules' shapes and spins were searched with the learned potential OrbMol-v2. DFT relaxed the lowest one or few of each, and its own lowest is given. A lower form may exist."}, "known_errors": ["This sort of step hasn't been checked against measurements on surfaces.", "A search with twice the effort and another seed led DFT to a form of one of the changed surfaces over 0.1 eV lower in 11 of 46 repeated cases (by up to 1.33 eV). Those repeats were made without any deeper search. On halides, slabs with 1.5 to 2.1 times the atoms changed 12 cases' energies by 0.076 eV on average (2.1% of their mean size), and by at most 0.22. VASP, on the same structures and where it found the same total moments, changed 26 cases' energies by 0.035 eV on average (1.3% of their mean size), and by at most 0.18. A finer k-mesh changed 24 cases' energies by 0.007 eV on average (0.2% of their mean size), and by at most 0.08.", "With two or more ligands on the atom, one search alone can miss a far lower form. ", "Molecules and crystals passed our check of the changes between like cases, against measured or tabulated enthalpies, which include the vibrations that these energies lack. r²SCAN+rVV10's mean errors, with their shares of the enthalpies' mean size, were 0.17 eV (5%) for 19 sublimations of halides, 0.10 eV (9%) for 13 gaseous dimers and adducts, 0.31 eV (33%) for 9 gas reactions that each exchange two to four F for Cl (half of it from InF₃ alone) and 0.33 eV (35%) for 4 reactions that form gaseous acetylacetonates. In the first two groups its values mostly lie above the enthalpies. On r²SCAN+rVV10's structures the four shares were 4, 8, 50 and 52% in HSE06-D3(BJ); 11, 10, 39 and 46% in rev-vdW-DF2; 43, 42, 41 and 53% in RPBE; 4, 5, 35 and 24% in ωB97M-V.", "Energies are electronic ones, extrapolated to no smearing, with no zero-point, thermal or entropy terms and no spin–orbit coupling. They hold for this slab and coverage, and the slab's size wasn't varied for this case.", "These are differences between minima. No barrier was calculated, nor any decomposition of the ligands, and each gas is the one written molecule, though some would condense or form larger ones."], "doubts": ["An amorphous surface has many unlike sites, and this is one site of one small model."], "values": [{"quantity": "energy to take up the last ligand", "definition": "[the surface with 1 CO on its Hf atom] + CO → [the surface with 2 CO on its Hf atom]", "eV": {"r²SCAN+rVV10": -0.33, "HSE06-D3(BJ)": -0.36, "rev-vdW-DF2": -0.36, "RPBE": -0.27, "ωB97M-V": -0.26}, "agreement": "The 4 methods with dispersion agree on the sign, and span 0.10 eV, or 30% of r²SCAN+rVV10's value. RPBE, without dispersion, has the same sign as r²SCAN+rVV10."}, {"quantity": "energy for the atom to leave with its ligands", "definition": "[the surface with 2 CO on its Hf atom] → [the surface without its Hf atom and 4 F] + HfF₄(CO)₂", "eV": {"r²SCAN+rVV10": 3.17, "HSE06-D3(BJ)": 2.7, "rev-vdW-DF2": 2.33, "RPBE": 0.21, "ωB97M-V": 3.22}, "agreement": "The 4 methods with dispersion agree on the sign, and span 0.89 eV, or 28% of r²SCAN+rVV10's value. RPBE, without dispersion, has the same sign as r²SCAN+rVV10."}, {"quantity": "energy for the atom to leave as its plain halide", "definition": "[the starting surface] → [the surface without its Hf atom and 4 F] + HfF₄", "eV": {"r²SCAN+rVV10": 3.19, "HSE06-D3(BJ)": 2.64, "rev-vdW-DF2": 2.25, "ωB97M-V": 3.29}}, {"quantity": "energy of the whole removal from this site", "definition": "[the starting surface] + 2 CO → [the surface without its Hf atom and 4 F] + HfF₄(CO)₂", "eV": {"r²SCAN+rVV10": 2.53, "HSE06-D3(BJ)": 2.1, "rev-vdW-DF2": 1.75, "RPBE": 0.07, "ωB97M-V": 2.72}, "agreement": "The 4 methods with dispersion agree on the sign, and span 0.97 eV, or 38% of r²SCAN+rVV10's value. RPBE, without dispersion, has the same sign as r²SCAN+rVV10."}], "notes": ["In the search for the surface with 1 CO on its Hf atom, the learned potential met a form 0.17 eV below its own lowest, in which a ligand was no longer bonded to the reacting atom, and which DFT didn't calculate. That form was passed over, so the state may be metastable.", "In the search for the surface with 2 CO on its Hf atom, the learned potential met a form 0.32 eV below its own lowest, in which a ligand was no longer bonded to the reacting atom, and which DFT didn't calculate. That form was passed over, so the state may be metastable.", "With 2 CO, 1 of the surface's own F has gone to a new site, and that state's energy includes this, on which the methods can differ much."], "states": {"about": "All of these are r²SCAN+rVV10's, unless a key names another method. An atom's number is its place in the cell, and a bonded neighbour is any atom within about 1.3 times the sum of the covalent radii. A slab's gap and edges are those of the whole thin slab at its k-points, surface states and underside included, so they aren't the material's own. Where a molecule has no bound empty level, its LUMO is a state of its box. The dipole is the whole cell's, and is positive where its positive end is on top. Numbers differ from state to state. Positions are those of the reacting atom, its ligands and their bonded neighbours, or of the atoms around a vacancy, with the vacuum along +z.", "each": [{"state": "the starting surface", "formula": "Hf₂₆O₂₆F₅₂", "other_starts_relaxed_by_dft_lie_higher_by_eV": [0.24], "bonded_neighbours_Å": {"Hf59": "F48 1.88, F13 2.02, F25 2.12, F28 2.12, F46 2.13, F42 2.18, O89 2.20"}, "bonds_that_tie_it_to_the_surface_Å": {"Hf59": [2.02, 2.12, 2.12, 2.13, 2.18, 2.2]}, "bader_charges_e": {"Hf59": 2.86}, "gap_eV": {"r²SCAN+rVV10": 4.99, "HSE06-D3(BJ)": 6.2}, "band_edges_from_the_vacuum_eV": {"r²SCAN+rVV10": {"highest_filled": -8.75, "lowest_empty": -3.75}, "HSE06-D3(BJ)": {"highest_filled": -9.54, "lowest_empty": -3.34}}, "dipole_e_Å": -0.16, "positions_Å": "F13 4.50 -0.51 15.27; F25 7.27 -3.07 15.65; F28 6.74 0.88 15.06; F42 4.94 -2.58 16.37; F46 8.11 -1.32 14.35; F48 6.92 -0.79 17.37; Hf59 6.40 -1.14 15.60; O89 5.67 -2.30 13.86"}, {"state": "the surface with 1 CO on its Hf atom", "formula": "Hf₂₆CO₂₇F₅₂", "other_starts_relaxed_by_dft_lie_higher_by_eV": [0.04, 0.08, 0.2], "bonded_neighbours_Å": {"Hf59": "F28 1.90, F42 2.04, F40 2.08, F48 2.12, F25 2.24, F46 2.25, O89 2.22, C105 2.58"}, "bonds_that_tie_it_to_the_surface_Å": {"Hf59": [2.04, 2.08, 2.12, 2.22, 2.24, 2.25]}, "ligands'_bonds_to_metal_atoms_Å": ["CO: C105–Hf59 2.58"], "rise_from_its_starting_place_Å": 0.07, "bader_charges_e": {"Hf59": 2.85, "C105": 1.19, "sum over the ligands": 0.05}, "gap_eV": {"r²SCAN+rVV10": 4.98, "HSE06-D3(BJ)": 6.19}, "dipole_e_Å": 0.01}, {"state": "the surface with 2 CO on its Hf atom", "formula": "Hf₂₆C₂O₂₈F₅₂", "other_starts_relaxed_by_dft_lie_higher_by_eV": [0.04, 0.17, 0.3], "bonded_neighbours_Å": {"Hf59": "F40 1.90, F28 2.01, F48 2.06, F46 2.18, F25 2.20, O89 2.20, C105 2.55, C107 2.64"}, "bonds_that_tie_it_to_the_surface_Å": {"Hf59": [2.01, 2.06, 2.18, 2.2, 2.2]}, "ligands'_bonds_to_metal_atoms_Å": ["CO: C105–Hf59 2.55", "CO: C107–Hf59 2.64"], "rise_from_its_starting_place_Å": 0.18, "bader_charges_e": {"Hf59": 2.83, "C105": 1.18, "C107": 1.19, "sum over the ligands": 0.12}, "gap_eV": {"r²SCAN+rVV10": 4.18, "HSE06-D3(BJ)": 5.47}, "band_edges_from_the_vacuum_eV": {"r²SCAN+rVV10": {"highest_filled": -8.27, "lowest_empty": -4.09}, "HSE06-D3(BJ)": {"highest_filled": -9.09, "lowest_empty": -3.61}}, "dipole_e_Å": 0.2, "positions_Å": "F25 4.97 -2.70 16.38; F28 4.45 -0.57 15.29; F40 5.97 -0.55 17.57; F46 8.15 -1.75 14.77; F48 6.70 0.81 15.05; Hf59 6.33 -1.08 15.78; O89 5.78 -2.30 14.03; C105 7.45 -2.93 17.14; O106 7.84 -3.73 17.82; C107 8.49 -0.06 16.92; O108 9.23 0.53 17.51"}, {"state": "CO", "formula": "CO", "bader_charges_e": {"C1": 1.21}}, {"state": "the surface without its Hf atom and 4 F", "formula": "Hf₂₅O₂₆F₄₈", "other_starts_relaxed_by_dft_lie_higher_by_eV": [0.02, 0.18, 0.25, 0.31], "bonded_neighbours_Å": {"O84": "Hf52 2.00, Hf49 2.10, Hf50 2.25", "F23": "Hf49 1.91", "Hf52": "F45 1.90, F11 2.25, O84 2.00, O91 2.01, O81 2.18, O86 2.30", "F26": "Hf61 1.88", "Hf49": "F23 1.91, F5 2.12, O99 2.01, O85 2.07, O84 2.10, O98 2.19", "Hf61": "F26 1.88, F47 2.04, F34 2.06, F6 2.07, F33 2.09, F9 2.13, F17 2.20", "F44": "Hf70 1.89", "Hf54": "O81 2.01, O96 2.01, O99 2.02, O94 2.08, F24 2.04, F36 2.16"}, "gap_eV": {"r²SCAN+rVV10": 5.14, "HSE06-D3(BJ)": 6.32}, "dipole_e_Å": -0.27, "positions_Å": "F23 4.69 -2.60 16.43; F26 7.35 1.70 15.04; F44 -0.54 -2.48 16.90; Hf49 3.75 -2.59 14.77; Hf52 7.45 -3.10 13.52; Hf54 4.78 -5.40 12.50; Hf61 6.44 1.83 13.40; O84 5.61 -2.37 13.82"}, {"state": "HfF₄(CO)₂", "formula": "HfC₂O₂F₄", "bonded_neighbours_Å": {"Hf1": "F2 1.90, F4 1.90, F5 1.92, F3 1.92, C6 2.67, C8 2.67"}, "bader_charges_e": {"Hf1": 2.78, "F2": -0.7, "F3": -0.72, "F4": -0.7, "F5": -0.72, "C6": 1.2, "C8": 1.2}, "homo_lumo_gap_eV": {"r²SCAN+rVV10": 6.53, "HSE06-D3(BJ)": 8.08}, "positions_Å": "Hf1 7.57 9.57 7.55; F2 6.60 8.20 6.67; F3 6.70 9.89 9.23; F4 7.13 11.03 6.41; F5 9.43 9.20 7.29; C6 8.85 11.66 8.61; O7 9.36 12.57 9.01; C8 8.05 7.39 9.00; O9 8.21 6.44 9.57"}, {"state": "HfF₄", "formula": "HfF₄", "bonded_neighbours_Å": {"Hf1": "F5 1.89, F2 1.89, F4 1.89, F3 1.89"}, "bader_charges_e": {"Hf1": 2.78, "F5": -0.69}}]}, "run_times": ["r²SCAN+rVV10 relaxation in our DFT code, with the learned potential PET-MAD choosing the steps, 22 runs (99 to 108 atoms): 48 to 323 s each on 16 vCPUs (AMD EPYC, Intel Xeon, Intel Xeon 6975P-C, Intel Xeon Platinum 8375C).", "r²SCAN+rVV10 single point in our DFT code, with a search for lower electronic states, 22 runs (99 to 108 atoms): 113 to 503 s each on 16 vCPUs (AMD EPYC, AMD EPYC 9755, Intel Xeon, Intel Xeon Platinum 8259CL).", "search for low forms with the learned potential PET-MAD and D3(BJ), 7 runs (99 to 108 atoms): 2,223 to 4,129 s each on 16 vCPUs (AMD EPYC).", "search for low forms with the learned potential PET-MAD and D3(BJ) (104 atoms): 1,740 s on 32 vCPUs (AMD EPYC).", "rev-vdW-DF2 single point in our DFT code, with a search for lower electronic states, 5 runs (99 to 108 atoms): 53 to 120 s each on 16 vCPUs (AMD EPYC, AMD EPYC 9755).", "RPBE single point in our DFT code, with a search for lower electronic states, 5 runs (99 to 108 atoms): 50 to 140 s each on 16 vCPUs (AMD EPYC, AMD EPYC 9755, Intel Xeon, Intel Xeon 6975P-C).", "HSE06-D3(BJ) single point in our DFT code, with a search for lower electronic states, 3 runs (104 to 108 atoms): 22 to 24 s each on one H100.", "ωB97M-V single point in our DFT code, with a search for lower electronic states, 3 runs (104 to 108 atoms): 55 to 66 s each on one H100.", "search for a molecule's low forms with the learned potential OrbMol-v2, 3 runs (3 to 9 atoms): 7 to 19 s each on 8 vCPUs (AMD EPYC, Intel Xeon).", "r²SCAN+rVV10 relaxation of a molecule in our DFT code, with the learned potential OrbMol-v2 choosing the steps, 3 runs (2 to 9 atoms): 11 to 53 s each on 16 vCPUs (AMD EPYC).", "r²SCAN+rVV10 single point of a molecule in our DFT code, with a search for lower electronic states, 3 runs (2 to 9 atoms): 36 to 91 s each on 8 vCPUs (AMD EPYC).", "rev-vdW-DF2 single point of a molecule in our DFT code, with a search for lower electronic states, 3 runs (2 to 9 atoms): 18 to 54 s each on 8 vCPUs (AMD EPYC).", "RPBE single point of a molecule in our DFT code, with a search for lower electronic states, 3 runs (2 to 9 atoms): 11 to 35 s each on 8 vCPUs (AMD EPYC).", "HSE06-D3(BJ) single point of a molecule in our DFT code, with a search for lower electronic states (2 atoms): 18 s on 8 vCPUs (AMD EPYC).", "ωB97M-V single point of a molecule in our DFT code, with a search for lower electronic states (2 atoms): 92 s on 8 vCPUs (AMD EPYC).", "HSE06-D3(BJ) single point in our DFT code, with a search for lower electronic states, 2 runs (99 atoms): 599 to 848 s each on 16 vCPUs (AMD EPYC, Intel Xeon).", "ωB97M-V single point in our DFT code, with a search for lower electronic states, 2 runs (99 atoms): 1,665 to 1,842 s each on 16 vCPUs (AMD EPYC).", "HSE06-D3(BJ) single point of a molecule in our DFT code, with a search for lower electronic states, 2 runs (5 to 9 atoms): 11 to 17 s each on one H200.", "ωB97M-V single point of a molecule in our DFT code, with a search for lower electronic states (9 atoms): 26 s on one H200.", "ωB97M-V single point of a molecule in our DFT code, with a search for lower electronic states (5 atoms): 17 s on one H100."]}